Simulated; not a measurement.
{"formula": "Ag2GaAl", "space_group": "R3m", "property": "orbital make-up of the electronic states", "method": {"name": "r²SCAN, with Löwdin's projections of the states", "program": "our DFT code", "known_error": "In our tests on 61 crystals, our DFT code and VASP agreed within 0.05 eV on a centre and 1 point on a share nine times in ten, but another choice of orbitals often changes a share by 10 to 60% of itself, and typically moves a centre by 0.1 eV, or by 0.3 for an early metal's d and 0.7 for a metal's p."}, "notes": ["Our DFT code projects the states on free atoms' orbitals, made orthogonal by Löwdin's method, and our own script averages over energy, so counts and shares are approximate.", "A shell's centre is the mean energy of the middle 80% of its filled states, over all its element's atoms, and its marks are the means around their 10% and 90% points. Its count includes its share of the bonds, so a formally empty shell has one too.", "Energies are from the Fermi level, and states are counted down to −12 eV, or −17 for Ga 4s, Ga 4p and Al 3p. A shell may have gaps between its marks, so its centre is a mean and needn't be a level. Weight in a distant band can pull a mark far out, and the centre too.", "Densities of states are of both spins, and are converged to about 5%, except beside narrow peaks and in dips. Those at the Fermi level are averaged over about 0.1 eV, so beside a steep edge they take in its tail.", "The rest of the states lies in shells that aren't named, such as most elements' outer s, or in no orbital, as between the atoms. Most metals' empty p shells aren't projected on, so their neighbours' counts and shares take in part of that weight."], "values": {"filled_shells": {"Ag 4d": {"electrons_per_atom": 9.8, "centre_eV": -5.59, "lower_mark_eV": -6.8, "upper_mark_eV": -4.2}, "Ga 4s": {"electrons_per_atom": 1.3, "centre_eV": -5.98, "lower_mark_eV": -9.8, "upper_mark_eV": -1.2}, "Ga 4p": {"electrons_per_atom": 2.2, "centre_eV": -3.91, "lower_mark_eV": -8.4, "upper_mark_eV": -0.7}, "Al 3p": {"electrons_per_atom": 2.4, "centre_eV": -4.18, "lower_mark_eV": -8.1, "upper_mark_eV": -0.7}}, "states_at_the_fermi_level_per_eV_per_atom": 0.29, "mean_states_per_eV_per_atom_in_ranges_from_the_fermi_level": {"−1.5 to 0 eV": 0.31, "−0.3 to 0 eV": 0.31, "0 to 0.3 eV": 0.29, "0 to 1.5 eV": 0.27}, "shares_at_the_fermi_level_percent": {"Al 3p": 26, "Ga 4p": 26, "Ga 4s": 13, "Ag 4d": 10, "the rest": 25}, "states_at_the_fermi_level_per_eV_per_atom_of_its_element": {"Ag 4d": 0.058, "Ga 4s": 0.15, "Ga 4p": 0.29, "Al 3p": 0.3}}, "structure": {"cell": {"a": 2.945, "c": 26.734}, "sites": [["Ag", "3a", 0, 0, 0], ["Ag", "3a", 0, 0, 0.1624], ["Ga", "3a", 0, 0, 0.5812], ["Al", "3a", 0, 0, 0.4145]], "relaxed_in": "r²SCAN", "starting_structure": "a calculated one from the Alexandria database"}, "ground_state": {"method": "r²SCAN", "program": "our DFT code", "energy_above_hull_meV_per_atom": 57, "magnetic_order": "none"}, "notes_on_the_results": {"notes": ["Within 1.5 eV of the Fermi level the density of states, per eV and atom and averaged over about 0.1 eV, is highest (0.33) at the upper end of that range. Within 1.5 eV of the Fermi level it is lowest (0.22) at +0.90 eV.", "The remaining notes are on the crystal's structure and ground state.", "The crystal's relaxation began in space group Cm with 4 atoms in the primitive cell, and ended within 0.03 Å of the higher symmetry of space group R3m.", "Another structure of this formula, one from Alexandria in space group Pmm2, lies 19 meV per atom below the crystal."]}, "run_times": {"this_property": ["Our DFT code, r²SCAN single point with density of states (4 atoms, 784 k-points, 5,408-point k-mesh for the density of states): 36 s on 16 vCPUs (Intel Xeon)."]}}